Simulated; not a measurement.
{"formula": "WRu3", "space_group": "Pmm2", "property": "orbital make-up of the electronic states", "method": {"name": "r²SCAN, with Löwdin's projections of the states", "program": "our DFT code", "known_error": "In our tests on 61 crystals, our DFT code and VASP agreed within 0.05 eV on a centre and 1 point on a share nine times in ten, but another choice of orbitals often changes a share by 10 to 60% of itself, and typically moves a centre by 0.1 eV, or by 0.3 for an early metal's d and 0.7 for a metal's p."}, "notes": ["Our DFT code projects the states on free atoms' orbitals, made orthogonal by Löwdin's method, and our own script averages over energy, so counts and shares are approximate.", "A shell's centre is the mean energy of the middle 80% of its filled states, over all its element's atoms, and its marks are the means around their 10% and 90% points. Its count includes its share of the bonds, so a formally empty shell has one too.", "Energies are from the Fermi level, and states are counted down to −12 eV, or −17 for W 5d. A shell may have gaps between its marks, so its centre is a mean and needn't be a level. Weight in a distant band can pull a mark far out, and the centre too.", "Densities of states are of both spins, and are converged to about 5%, except beside narrow peaks and in dips. Those at the Fermi level are averaged over about 0.1 eV, so beside a steep edge they take in its tail.", "The rest of the states lies in shells that aren't named, such as most elements' outer s, or in no orbital, as between the atoms. Most metals' empty p shells aren't projected on, so their neighbours' counts and shares take in part of that weight.", "These states are calculated without spin–orbit coupling, which would split W 5d."], "caution": "The crystal's structure or ground state is in some doubt; see the notes after the results.", "structure": {"cell": {"a": 2.76, "b": 4.34, "c": 4.704}, "sites": [["W", "1a", 0, 0, 0], ["Ru", "1b", 0, 0.5, 0.3389], ["Ru", "1c", 0.5, 0, 0.4891], ["Ru", "1d", 0.5, 0.5, 0.8341]], "relaxed_in": "r²SCAN", "starting_structure": "a calculated one from the Alexandria database"}, "values": {"filled_shells": {"W 5d": {"electrons_per_atom": 4.8, "centre_eV": -2.96, "lower_mark_eV": -5.5, "upper_mark_eV": -0.6}, "Ru 4d": {"electrons_per_atom": 7.2, "centre_eV": -2.93, "lower_mark_eV": -5.4, "upper_mark_eV": -0.7}}, "states_at_the_fermi_level_per_eV_per_atom": 0.84, "mean_states_per_eV_per_atom_in_ranges_from_the_fermi_level": {"−1.5 to 0 eV": 1.17, "−0.3 to 0 eV": 0.92, "0 to 0.3 eV": 0.71, "0 to 1.5 eV": 0.71}, "shares_at_the_fermi_level_percent": {"Ru 4d": 73, "W 5d": 17, "the rest": 10}, "states_at_the_fermi_level_per_eV_per_atom_of_its_element": {"W 5d": 0.58, "Ru 4d": 0.83}}, "ground_state": {"method": "r²SCAN", "program": "our DFT code", "energy_above_hull_meV_per_atom": 40, "magnetic_order": "none"}, "notes_on_the_results": {"notes": ["Within 1.5 eV of the Fermi level the density of states, per eV and atom and averaged over about 0.1 eV, is highest (1.48) at the lower end of that range. Within 1.5 eV of the Fermi level it is lowest (0.61) at +0.45 eV.", "The remaining notes are on the crystal's structure and ground state.", "The crystal lies 40 meV per atom above another structure of this formula, one from the Materials Project in space group P6_3/mmc."]}, "run_times": {"this_property": ["Our DFT code, r²SCAN single point with density of states (4 atoms, 832 k-points, 5,040-point k-mesh for the density of states): 64 s on 4 vCPUs (AMD EPYC)."]}}